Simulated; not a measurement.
{"formula": "Na4ReO5", "space_group": "P-1", "property": "relaxed structure and formation energy", "method": {"name": "r²SCAN", "program": "dft", "known_error": "On oxides and halides in our tests, it missed measured formation enthalpies by 0.07 eV per atom and volumes by 1% on average. Its competing phases and elements may have used any of our builds. Put on one zero, their energies agreed within 0.13 meV per atom in nine of ten, but about one magnetic run in fifty ended in another state."}, "notes": ["A learned potential took the relaxation's first steps, and DFT finished it. No distortion of lower symmetry was looked for, except any that an order of spins or orbitals brings, so the crystal may be unstable against one.", "The values with spin–orbit coupling rest on a further run, with no atom moved and the spins started along c. All the others leave it out.", "The hull is built from a list of measured and predicted phases of these elements, in the same method. Most of those were relaxed by a learned potential and then loosely by DFT, which in a few left the potential's cell as it was.", "In our tests the cohesive energies of 22 transition metals missed by 0.4 eV per atom on average, and a compound carries its elements' errors in proportion.", "A label such as Na1 counts that element's sites, in the structure's order.", "The formation energy is relative to bcc Na, hcp Re and O₂ molecules.", "Our list of phases has no other structure of this formula, so none was compared.", "The magnetic orders were compared without spin–orbit coupling, which is strong on Re, and can change which is lowest.", "r²SCAN can choose the wrong magnetic order, or give one to a crystal that really has none."], "caution": "Some of these results are doubtful; see the notes after them.", "values": {"formation_energy_eV_per_atom": -1.875, "energy_above_hull_meV_per_atom": 24, "cohesive_energy_eV_per_atom": 4.48, "band_gap_eV": 0.47, "gap_is_direct": false, "least_direct_gap_eV": 0.5, "density_g_per_cm3": 5.04, "volume_Å3_per_atom": 11.79, "magnetic_order": "ferromagnetic", "kind_of_order_is_decided_in_this_method": true, "net_moment_μB_per_formula_unit": 1.0, "formation_energy_with_spin_orbit_eV_per_atom": -1.871, "band_gap_with_spin_orbit_eV": 0.47, "dimensions_of_bonding": 3, "is_polar": false, "nearest_neighbours_Å": {"Re–O": 1.86, "Na–O": 2.25}, "neighbours": {"Na1": "6 O (2 at 2.26, 2 at 2.30 and 2 at 2.31 Å) [NaO₆ octahedron, angles 74 to 106°]", "Na2": "6 O (2 at 2.25, 2 at 2.32 and 2 at 2.70 Å) [NaO₆ octahedron, uneven bonds, angles 72 to 108°]", "Na3": "6 O at 2.30 to 2.62 Å [NaO₆ octahedron, uneven bonds, angles 70 to 99°]", "Na4": "6 O at 2.30 to 2.44 Å [NaO₆ octahedron, angles 70 to 100°]", "Na5": "6 O at 2.28 to 2.61 Å [NaO₆ octahedron, uneven bonds, angles 72 to 100°]", "Re": "6 O at 1.86 to 2.09 Å [ReO₆ octahedron, uneven bonds, angles 78 to 94°]", "O1, O2 and O3": "1 Re at 1.86 to 1.91 Å and 5 Na at 2.25 to 2.62 Å", "O4": "2 Re at 2.09 Å and 4 Na at 2.26 to 2.54 Å", "O5": "1 Re at 1.89 Å and 5 Na (4 at 2.28 to 2.32 and 1 at 2.70 Å)"}, "shortest_distances_of_other_pairs_Å": {"Na–Na": 3.1, "Na–Re": 3.17, "Re–Re": 3.24}, "lowest_mixture_of_other_formulas": [{"formula": "Na5ReO6", "space_group": "C2/m", "share_of_atoms": 0.8, "formation_energy_eV_per_atom": -1.912, "structure_is_from": "the Materials Project"}, {"formula": "Na2ReO3", "space_group": "P6_3/mcm", "share_of_atoms": 0.2, "formation_energy_eV_per_atom": -1.847, "structure_is_from": "the Materials Project"}], "energy_above_that_mixture_meV_per_atom": 24}, "structure": {"cell": {"a": 5.597, "b": 5.622, "c": 8.457, "alpha": 109.07, "beta": 101.81, "gamma": 101.42}, "sites": [["Na", "1a", 0, 0, 0], ["Na", "1f", 0.5, 0, 0.5], ["Na", "2i", 0.0916, 0.2003, 0.7018], ["Na", "2i", 0.2008, 0.4003, 0.4016], ["Na", "2i", 0.2994, 0.5777, 0.0959], ["Re", "2i", 0.3977, 0.8013, 0.7966], ["O", "2i", 0.1154, 0.6405, 0.8482], ["O", "2i", 0.1895, 0.8127, 0.5913], ["O", "2i", 0.3107, 0.0163, 0.2339], ["O", "2i", 0.3779, 0.1615, 0.9619], ["O", "2i", 0.4412, 0.4705, 0.6778]], "relaxed_in": "r²SCAN", "before_relaxation": {"source": "a calculated one from the Open Quantum Materials Database", "space_group": "P-1", "cell": {"a": 5.601, "b": 5.608, "c": 8.435, "alpha": 109.12, "beta": 101.48, "gamma": 101.93}, "sites": [["Na", "1a", 0, 0, 0], ["Na", "1f", 0.5, 0, 0.5], ["Na", "2i", 0.0822, 0.1961, 0.7033], ["Na", "2i", 0.2016, 0.3992, 0.4009], ["Na", "2i", 0.2896, 0.5808, 0.0966], ["Re", "2i", 0.3951, 0.7969, 0.7934], ["O", "2i", 0.0996, 0.6274, 0.8438], ["O", "2i", 0.1869, 0.8169, 0.5927], ["O", "2i", 0.3027, 0.02, 0.2422], ["O", "2i", 0.3871, 0.1533, 0.963], ["O", "2i", 0.4425, 0.4655, 0.6811]]}}, "notes_on_the_results": {"notes": ["Through its 6 O, each Na shares edges with 8 to 10 Na and 2 to 4 Re, and corners with 3 to 6 Na (Na–O–Na 159 to 163°) and 0 to 3 Re. Through its 6 O, Re shares edges with 11 Na and 1 Re, and corners with 6 Na.", "The relaxed crystal is itself among the listed phases, one from OQMD.", "The band gap is indirect, from a point near k = (0.31, 0.14, 0.25) to a point near k = (−0.14, 0.39, 0.31). Both edges of the gap belong to the majority spin. The least direct gap within one spin lies at a point near k = (−0.16, 0.31, 0.33). Here k is in the reciprocal axes of the conventional cell.", "Without a U, the gap in r²SCAN of a compound with moments on an open d shell can be several times too narrow."]}, "run_times": {"relaxation_and_ground_state": ["The learned potential PET-MAD, first guess at the structure, which DFT may not use (20 atoms): 13 s on 4 vCPUs (AMD EPYC).", "r²SCAN single point, 29 runs: from 8 s (20 atoms, 84 k-points, light settings) to 75 s (80 atoms, 24 k-points, spin-polarised, light settings) on 16 vCPUs, summing to 12 min.", "r²SCAN relaxation, 2 runs (20 atoms): 19 s (84 k-points, 8 steps) and 57 s (196 k-points, spin-polarised, 7 steps) on 16 vCPUs (Intel Xeon).", "r²SCAN single point with band energies, 3 runs (20 atoms, spin-polarised): from 30 s (60 k-points, bands at 24 k-points) to 55 s (196 k-points, bands at 295 k-points) on 16 vCPUs (Intel Xeon), summing to 2.0 min.", "r²SCAN+SOC single point with band energies (20 atoms, 60 k-points, bands at 24 k-points): 56 s on 16 vCPUs (Intel Xeon).", "Together these used 4.3 vCPU-hours."]}}